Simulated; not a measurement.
{"formula": "MgPdP", "space_group": "P2_1/m", "property": "relaxed structure and formation energy", "method": {"name": "r²SCAN", "program": "dft", "known_error": "On compounds other than oxides and halides in our tests, it missed measured formation enthalpies by 0.06 eV per atom and volumes by 1.6% on average. Its competing phases and elements may have used any of our builds. Put on one zero, their energies agreed within 0.13 meV per atom in nine of ten, but about one magnetic run in fifty ended in another state."}, "notes": ["A learned potential took the relaxation's first steps, and DFT finished it. No distortion of lower symmetry was looked for, except any that an order of spins or orbitals brings, so the crystal may be unstable against one.", "The hull is built from a list of measured and predicted phases of these elements, in the same method. Most of those were relaxed by a learned potential and then loosely by DFT, which in a few left the potential's cell as it was.", "In our tests the cohesive energies of 22 transition metals missed by 0.4 eV per atom on average, and a compound carries its elements' errors in proportion.", "The states at the Fermi level are averaged over about 0.1 eV.", "A label such as Mg1 counts that element's sites, in the structure's order.", "The formation energy is relative to hcp Mg, fcc Pd (ferromagnetic in r²SCAN, unlike the real metal; the moments lower that metal by about 10 meV per Pd atom) and black P (measured enthalpies usually start from red P or else from white P, which lies higher)."], "caution": "Some of these results are doubtful; see the notes after them.", "structure": {"cell": {"a": 6.404, "b": 3.844, "c": 11.458, "beta": 90.58}, "sites": [["Mg", "2e", 0.019, 0.25, 0.2858], ["Mg", "2e", 0.5294, 0.25, 0.3799], ["Mg", "2e", 0.6525, 0.25, 0.0851], ["Pd", "2e", 0.0278, 0.25, 0.9095], ["Pd", "2e", 0.1614, 0.25, 0.5434], ["Pd", "2e", 0.6596, 0.25, 0.7798], ["P", "2e", 0.2473, 0.25, 0.0834], ["P", "2e", 0.2788, 0.25, 0.7494], ["P", "2e", 0.7734, 0.25, 0.5798]], "relaxed_in": "r²SCAN", "before_relaxation": {"source": "a calculated one from the Alexandria database", "space_group": "P2_1/m", "cell": {"a": 6.446, "b": 3.863, "c": 11.537, "beta": 90.55}, "sites": [["Mg", "2e", 0.0199, 0.25, 0.2858], ["Mg", "2e", 0.5289, 0.25, 0.3799], ["Mg", "2e", 0.6524, 0.25, 0.0858], ["Pd", "2e", 0.0252, 0.25, 0.9093], ["Pd", "2e", 0.1599, 0.25, 0.5448], ["Pd", "2e", 0.6568, 0.25, 0.7799], ["P", "2e", 0.2469, 0.25, 0.0835], ["P", "2e", 0.2778, 0.25, 0.7498], ["P", "2e", 0.7721, 0.25, 0.5795]]}}, "values": {"formation_energy_eV_per_atom": -0.655, "energy_above_hull_meV_per_atom": 53, "cohesive_energy_eV_per_atom": 3.72, "band_gap_eV": 0.0, "states_at_fermi_level_per_eV_per_atom": 0.42, "unenhanced_sommerfeld_coefficient_mJ_per_K2_per_mol_of_atoms": 0.99, "density_g_per_cm3": 5.71, "volume_Å3_per_atom": 15.67, "magnetic_order": "none", "dimensions_of_bonding": 3, "is_polar": false, "nearest_neighbours_Å": {"Pd–P": 2.41, "Mg–P": 2.59}, "neighbours": {"Mg1": "5 P (2 at 2.73, 1 at 2.75 and 2 at 2.79 Å) and 7 Pd at 2.92 to 3.08 Å", "Mg2": "5 P (2 at 2.73, 1 at 2.76 and 2 at 2.77 Å) and 5 Pd (2 at 2.89, 2 at 2.91 and 1 at 3.03 Å)", "Mg3": "5 P (1 at 2.59, 2 at 2.73 and 2 at 2.80 Å) and 5 Pd (2 at 2.81, 1 at 3.15 and 2 at 3.19 Å)", "Pd1": "4 P (1 at 2.43, 1 at 2.45 and 2 at 2.61 Å), 3 Pd (1 at 2.77 and 2 at 2.85 Å) and 5 Mg (2 at 2.81, 2 at 2.96 and 1 at 3.15 Å) [PdP₄ tetrahedron, angles 95 to 118°]", "Pd2": "4 P (2 at 2.42, 1 at 2.47 and 1 at 2.52 Å), 6 Mg at 2.89 to 3.08 Å and 2 Pd at 2.99 Å [PdP₄ tetrahedron, angles 98 to 120°]", "Pd3": "4 P (1 at 2.41, 1 at 2.46 and 2 at 2.55 Å), 1 Pd at 2.77 Å and 4 Mg (2 at 2.91 and 2 at 2.92 Å) [PdP₄ tetrahedron, angles 98 to 121°]", "P1": "5 Pd (1 at 2.43, 2 at 2.55 and 2 at 2.61 Å) and 4 Mg (1 at 2.59, 1 at 2.75 and 2 at 2.80 Å)", "P2": "3 Pd (1 at 2.45, 1 at 2.46 and 1 at 2.47 Å) and 6 Mg at 2.73 Å", "P3": "4 Pd (1 at 2.41, 2 at 2.42 and 1 at 2.52 Å) and 5 Mg (1 at 2.76, 2 at 2.77 and 2 at 2.79 Å)"}, "shortest_distances_of_other_pairs_Å": {"Mg–Mg": 3.27}, "lowest_mixture_of_other_formulas": [{"formula": "Mg2Pd5P2", "space_group": "P4/mmm", "share_of_atoms": 0.536, "formation_energy_eV_per_atom": -0.674, "structure_is_by_analogy": true}, {"formula": "Mg3P2", "space_group": "Ia-3", "share_of_atoms": 0.357, "formation_energy_eV_per_atom": -0.824, "structure_is_from": "the Materials Project"}, {"formula": "PdP2", "space_group": "C2/c", "share_of_atoms": 0.107, "formation_energy_eV_per_atom": -0.497, "structure_is_from": "the Materials Project"}], "energy_above_that_mixture_meV_per_atom": 53}, "notes_on_the_results": {"notes": ["Through its 5 P, Mg1 shares edges with 5 Mg and 7 Pd, and corners with 11 Mg (Mg–P–Mg 122 to 137°) and 5 Pd. Through its 5 P, Mg2 shares edges with 7 Mg and 5 Pd, and corners with 8 Mg (Mg–P–Mg 136 to 143°) and 8 Pd. Through its 5 P, Mg3 shares edges with 6 Mg and 6 Pd, and corners with 7 Mg (Mg–P–Mg 122 to 143°) and 9 Pd. Through its 4 P, Pd1 shares edges with 5 Mg and 3 Pd, and corners with 8 Mg and 8 Pd (Pd–P–Pd 95 to 134°). Through its 4 P, Pd2 shares edges with 6 Mg and 2 Pd, and corners with 9 Mg and 7 Pd (Pd–P–Pd 105 to 128°). Through its 4 P, Pd3 shares edges with 7 Mg and 1 Pd, and corners with 5 Mg and 11 Pd (Pd–P–Pd 98 to 134°).", "Another structure of this formula, one from Alexandria in space group P-62m, lies 7 meV per atom below the crystal. That structure has a formation energy of −0.662 eV per atom and 15.6 Å³ per atom, and is listed with 9 atoms in its primitive cell. On its own mesh of k-points, that structure's gap is zero in r²SCAN.", "No lower state came from starting with parallel or opposed spins."]}, "run_times": {"relaxation_and_ground_state": ["The learned potential PET-MAD, first guess at the structure, which DFT may not use (18 atoms): 19 s on 4 vCPUs (AMD EPYC).", "r²SCAN single point (18 atoms, 30 k-points, spin-polarised): 42 s on 4 vCPUs (Intel Xeon).", "r²SCAN single point, 12 runs: from 5 s (18 atoms, 112 k-points, light settings) to 32 s (36 atoms, 56 k-points, spin-polarised, light settings) on 16 vCPUs, summing to 3.0 min.", "r²SCAN relaxation (18 atoms, 144 k-points, 6 steps): 32 s on 16 vCPUs (Intel Xeon).", "r²SCAN single point with band energies (18 atoms, 160 k-points, bands at 232 k-points): 15 s on 16 vCPUs (Intel Xeon).", "Together these used 65 vCPU-minutes."]}}